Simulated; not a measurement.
{"material": "amorphous Sr₀.₈Zr₀.₂O₀.₈₇N₀.₂₂ on Si₃Ge", "family": "amorphous insulators on silicon, germanium and other cubic channels", "design": {"channel": "Si3Ge", "host": "Sr", "guest": "Zr", "share": 0.2, "nitrogen": 0.2}, "what": "one periodic stack of amorphous Sr₀.₈Zr₀.₂O₀.₈₇N₀.₂₂ and Si₃Ge(001), with two interfaces", "formula": "Sr44Zr11Ge24N14O61Si64", "method": "A stack is periodic, with two abrupt interfaces on Si₃Ge(001), and has no native oxide, interlayer, hydrogen or fixed charge. The insulator has just enough extra anions to take the electrons of the faces' cut bonds. The channel is an unstrained, ordered cell of eight atoms, and not a random alloy. The insulator was melted and quenched between the faces by the learned potential PET-MAD, with every mass set to 25 u, under restraints that keep the channel whole, its back bonds free of anions, the anions apart and the film unpolarised. Then r²SCAN relaxed it for up to about eight steps at one k-point, with the channel's inner planes held, and lined up the two sides by the potentials at their atoms. The insulator's edges are medians over 5 cells of the glass alone, which PET-MAD quenched and r²SCAN relaxed. They are from PBE0 with 1/ε∞ of exact exchange, in one snapshot of PET-MAD's zero-point and 300 K vibrations. The channel's edges are HSE06's at r²SCAN's lattice, with the valence edge raised as spin–orbit coupling raises r²SCAN's. The code is our DFT code, but for the channel's lattice and spin–orbit shift and the glass's ε∞, which are VASP's.", "check_against_measurements": {"summary": "This method failed its check, against internal photoemission from one group on 12 channels and photoemission from seven groups on silicon. Between channels, a change in the insulator's conduction edge over the channel's valence edge was 0.68 eV off (root mean square), where 0.5 was allowed and predicting no change gives 0.70. A change of insulator was 0.69 eV off for electrons, against 0.64, and 0.87 for holes, against 0.92. Without silica, both were about twice as far off as predicting no change. Against internal photoemission, the conduction edges of insulators other than silica lay 0.5 eV too low on silicon, on average, and 0.5 eV too high on germanium. Barriers for holes were 0.7 eV too high on average, and Al₂O₃'s and HfO₂'s on silicon 0.9 to 2.3 eV too high. Nine of the alloy channels weren't compared, SiGe among them. The channel's gap, which the barrier for electrons subtracts, is unchecked, as are the density, the permittivity and the bonds.", "properties": {}}, "caveats": ["The potential feels no long-range field, and it sets where the ions near the interface end up, and so the interface's dipole. Melting eight pairs again in r²SCAN moved their mean barriers by up to 0.7 eV, and the standard errors leave that out.", "A stack has a gap if r²SCAN gives it over 0.3 eV at its one k-point. The others are averaged in, and the mean is unsound if they are the majority.", "By our own rule, a cell is partly crystallised if its cations' strongest Bragg peak is over half a perfect crystal's. Glassy ones have 0.15 to 0.4 of it, and some lie between.", "The hybrid's gaps of these glasses can miss those of real films by about 2 eV either way. Silica's is 9.9 eV against a measured 8.9 (Afanas'ev and Stesmans, 2000)."], "this_stack": {"electron_barrier_ev": null, "hole_barrier_ev": null, "r2scan_gap_at_one_k_point_ev": 0.24}, "mean_of_all_stacks": {"electron_barrier_ev": null, "hole_barrier_ev": null, "percent_with_a_gap": 40.0}, "partly_crystallised": false, "strongest_bragg_peak_of_the_cations": 0.253, "mean_atom_of_the_channel_faces": {"bonds_to_insulator_anions": 2.0, "bonds_to_insulator_cations": 0.0, "bonds_along_the_face": 0.0, "share_with_under_four_bonds": 0.0}, "largest_force_left_ev_angstrom": 0.133, "quench_ps": 13.8, "structure_from_learned_potential": {"lattice_angstrom": [[10.99, 0.0, 0.0], [0.0, 10.99, 0.0], [0.0, 0.0, 36.742]], "sites_fractional": [["Si", 0.9793, 0.9815, 0.3741], ["Si", 0.2775, 0.2729, 0.3732], ["Si", 0.0302, 0.5234, 0.3817], ["Si", 0.239, 0.7298, 0.3761], ["Si", 0.5179, 0.0315, 0.3749], ["Si", 0.7334, 0.2224, 0.377], ["Si", 0.4723, 0.4818, 0.3781], ["Si", 0.7701, 0.7711, 0.3744], ["Ge", 0.1224, 0.3759, 0.3395], ["Si", 0.3803, 0.132, 0.3358], ["Ge", 0.1286, 0.8736, 0.3389], ["Si", 0.3775, 0.624, 0.3378], ["Ge", 0.6244, 0.3746, 0.3407], ["Si", 0.8771, 0.1282, 0.3376], ["Ge", 0.6169, 0.8738, 0.339], ["Si", 0.8822, 0.6241, 0.3399], ["Si", 0.0005, 0.2515, 0.3002], ["Ge", 0.2525, 0.0025, 0.2999], ["Si", 0.0009, 0.7496, 0.3002], ["Ge", 0.2494, 0.501, 0.2997], ["Si", 0.5043, 0.254, 0.2992], ["Ge", 0.7497, 0.9998, 0.2999], ["Si", 0.4986, 0.7479, 0.2998], ["Ge", 0.7519, 0.5006, 0.3013], ["Si", 0.1236, 0.1264, 0.2617], ["Si", 0.3764, 0.3736, 0.2617], ["Si", 0.1236, 0.6264, 0.2617], ["Si", 0.3764, 0.8736, 0.2617], ["Si", 0.6236, 0.1264, 0.2617], ["Si", 0.8764, 0.3736, 0.2617], ["Si", 0.6236, 0.6264, 0.2617], ["Si", 0.8764, 0.8736, 0.2617], ["Si", 0.9986, 0.0014, 0.2252], ["Si", 0.2514, 0.2486, 0.2252], ["Si", 0.9986, 0.5014, 0.2252], ["Si", 0.2514, 0.7486, 0.2252], ["Si", 0.4986, 0.0014, 0.2252], ["Si", 0.7514, 0.2486, 0.2252], ["Si", 0.4986, 0.5014, 0.2252], ["Si", 0.7514, 0.7486, 0.2252], ["Ge", 0.1236, 0.3736, 0.1878], ["Si", 0.3764, 0.1264, 0.1878], ["Ge", 0.1236, 0.8736, 0.1878], ["Si", 0.3764, 0.6264, 0.1878], ["Ge", 0.6236, 0.3736, 0.1878], ["Si", 0.8764, 0.1264, 0.1878], ["Ge", 0.6236, 0.8736, 0.1878], ["Si", 0.8764, 0.6264, 0.1878], ["Si", 0.9986, 0.2486, 0.1496], ["Ge", 0.2514, 0.0014, 0.1496], ["Si", 0.9986, 0.7486, 0.1496], ["Ge", 0.2514, 0.5014, 0.1496], ["Si", 0.4986, 0.2486, 0.1496], ["Ge", 0.7514, 0.0014, 0.1496], ["Si", 0.4986, 0.7486, 0.1496], ["Ge", 0.7514, 0.5014, 0.1496], ["Si", 0.1236, 0.1264, 0.1122], ["Si", 0.3764, 0.3736, 0.1122], ["Si", 0.1236, 0.6264, 0.1122], ["Si", 0.3764, 0.8736, 0.1122], ["Si", 0.6236, 0.1264, 0.1122], ["Si", 0.8764, 0.3736, 0.1122], ["Si", 0.6236, 0.6264, 0.1122], ["Si", 0.8764, 0.8736, 0.1122], ["Si", 0.9952, 0.003, 0.0744], ["Si", 0.2536, 0.2456, 0.0749], ["Si", 0.9982, 0.4993, 0.0747], ["Si", 0.2508, 0.7503, 0.0749], ["Si", 0.4987, 0.9988, 0.0761], ["Si", 0.7509, 0.2488, 0.0728], ["Si", 0.4962, 0.5024, 0.0747], ["Si", 0.7554, 0.7467, 0.0753], ["Ge", 0.1226, 0.3672, 0.0382], ["Si", 0.3741, 0.1154, 0.0374], ["Ge", 0.1139, 0.8678, 0.0379], ["Si", 0.3728, 0.6267, 0.0368], ["Ge", 0.6102, 0.3683, 0.0357], ["Si", 0.8756, 0.1225, 0.0338], ["Ge", 0.6287, 0.8755, 0.0401], ["Si", 0.8789, 0.6256, 0.0361], ["Si", 0.0236, 0.229, 0.9979], ["Ge", 0.2274, 0.0006, 0.9975], ["Si", 0.018, 0.7312, 0.9969], ["Ge", 0.2251, 0.5135, 0.9988], ["Si", 0.5041, 0.2216, 0.9979], ["Ge", 0.7249, 0.0111, 0.9954], ["Si", 0.522, 0.7379, 0.0034], ["Ge", 0.7303, 0.5119, 0.9989], ["N", 0.2928, 0.0685, 0.7646], ["N", 0.624, 0.1396, 0.9837], ["Sr", 0.4827, 0.0199, 0.9398], ["O", 0.6307, 0.0458, 0.5724], ["Sr", 0.7402, 0.1914, 0.5328], ["Sr", 0.4678, 0.4081, 0.9145], ["Zr", 0.6786, 0.1348, 0.8509], ["N", 0.7431, 0.9579, 0.9487], ["O", 0.9405, 0.7109, 0.726], ["N", 0.0628, 0.7321, 0.4897], ["Sr", 0.3632, 0.6585, 0.8477], ["Sr", 0.964, 0.5615, 0.932], ["N", 0.2723, 0.7215, 0.5753], ["Sr", 0.6557, 0.7062, 0.9268], ["Sr", 0.9804, 0.0817, 0.8377], ["O", 0.6411, 0.2433, 0.7335], ["Sr", 0.7164, 0.3989, 0.6931], ["Sr", 0.2153, 0.2548, 0.9322], ["N", 0.1727, 0.5612, 0.8105], ["Sr", 0.6454, 0.0516, 0.6987], ["O", 0.6504, 0.2747, 0.8865], ["Sr", 0.2823, 0.9117, 0.6919], ["Sr", 0.6087, 0.0819, 0.455], ["N", 0.7941, 0.2272, 0.818], ["Sr", 0.0195, 0.722, 0.8434], ["Sr", 0.6484, 0.8739, 0.5327], ["O", 0.9924, 0.4749, 0.5136], ["N", 0.6338, 0.1167, 0.3895], ["O", 0.1803, 0.1512, 0.4887], ["Sr", 0.4791, 0.3884, 0.5376], ["Sr", 0.0084, 0.2427, 0.4287], ["O", 0.4858, 0.805, 0.9656], ["Zr", 0.1436, 0.4163, 0.8426], ["O", 0.6337, 0.5654, 0.7299], ["O", 0.9478, 0.1807, 0.5598], ["Zr", 0.1765, 0.9391, 0.7762], ["O", 0.1896, 0.9986, 0.5625], ["Sr", 0.7905, 0.4284, 0.8503], ["Sr", 0.3064, 0.6978, 0.9417], ["O", 0.3234, 0.0883, 0.8942], ["Zr", 0.1859, 0.8576, 0.6008], ["N", 0.9875, 0.4828, 0.4243], ["Sr", 0.6782, 0.5708, 0.6056], ["O", 0.0531, 0.9915, 0.7282], ["Sr", 0.1227, 0.3255, 0.5392], ["O", 0.3013, 0.9774, 0.6294], ["O", 0.2816, 0.8076, 0.756], ["O", 0.2907, 0.3744, 0.8724], ["O", 0.1313, 0.1316, 0.9849], ["O", 0.4836, 0.6171, 0.8989], ["O", 0.7069, 0.8186, 0.752], ["O", 0.2106, 0.7646, 0.8857], ["O", 0.6182, 0.6318, 0.9891], ["O", 0.2169, 0.2045, 0.4087], ["O", 0.0976, 0.4285, 0.603], ["Sr", 0.3097, 0.592, 0.755], ["Sr", 0.0268, 0.0163, 0.523], ["Sr", 0.0299, 0.634, 0.56], ["O", 0.8751, 0.8759, 0.3831], ["Sr", 0.3353, 0.3237, 0.4558], ["O", 0.5346, 0.5483, 0.4133], ["Sr", 0.6399, 0.7275, 0.6859], ["O", 0.0674, 0.1874, 0.6638], ["Sr", 0.9944, 0.5309, 0.7601], ["O", 0.7603, 0.4812, 0.9511], ["O", 0.4662, 0.8777, 0.493], ["O", 0.8436, 0.5185, 0.6506], ["O", 0.9862, 0.2985, 0.9606], ["O", 0.9795, 0.8814, 0.7922], ["Sr", 0.8183, 0.9598, 0.6105], ["O", 0.7341, 0.7319, 0.4164], ["O", 0.8553, 0.9252, 0.6808], ["Sr", 0.4843, 0.8399, 0.6173], ["O", 0.7884, 0.9897, 0.4933], ["N", 0.9166, 0.2846, 0.7251], ["O", 0.2897, 0.7825, 0.4142], ["O", 0.1837, 0.7536, 0.6518], ["Sr", 0.1581, 0.2455, 0.7475], ["Zr", 0.6704, 0.6545, 0.7743], ["Sr", 0.4853, 0.9192, 0.7763], ["O", 0.2864, 0.4673, 0.9556], ["Sr", 0.0486, 0.4109, 0.6712], ["O", 0.7926, 0.016, 0.8725], ["N", 0.3727, 0.376, 0.3914], ["O", 0.5073, 0.8972, 0.684], ["Sr", 0.1979, 0.1599, 0.6098], ["N", 0.1181, 0.6273, 0.9808], ["O", 0.6916, 0.7884, 0.595], ["Sr", 0.8995, 0.8488, 0.4515], ["O", 0.9525, 0.7902, 0.9615], ["O", 0.505, 0.2303, 0.4934], ["Zr", 0.8976, 0.876, 0.7431], ["Zr", 0.788, 0.2188, 0.762], ["Zr", 0.0743, 0.557, 0.4729], ["O", 0.4242, 0.2453, 0.9611], ["Sr", 0.9683, 0.7293, 0.6606], ["O", 0.7898, 0.1657, 0.657], ["Sr", 0.8768, 0.3169, 0.6071], ["Sr", 0.332, 0.1538, 0.831], ["Zr", 0.201, 0.9502, 0.8928], ["O", 0.2455, 0.5008, 0.4892], ["O", 0.2641, 0.9405, 0.9533], ["O", 0.4571, 0.983, 0.4132], ["Zr", 0.8843, 0.9046, 0.9164], ["O", 0.1905, 0.9658, 0.8334], ["O", 0.9992, 0.8263, 0.5967], ["O", 0.0187, 0.0154, 0.4162], ["O", 0.1698, 0.4589, 0.7227], ["Sr", 0.2942, 0.5781, 0.6265], ["O", 0.506, 0.6297, 0.6408], ["O", 0.5378, 0.0622, 0.8247], ["Zr", 0.9321, 0.1178, 0.6926], ["O", 0.5092, 0.6896, 0.7966], ["N", 0.0339, 0.0069, 0.9008], ["O", 0.9948, 0.4702, 0.8716], ["Sr", 0.2405, 0.9976, 0.4311], ["O", 0.7942, 0.2781, 0.4142], ["O", 0.357, 0.2504, 0.5715], ["N", 0.6586, 0.355, 0.5774], ["O", 0.133, 0.6309, 0.3864], ["O", 0.8602, 0.7377, 0.8927], ["O", 0.8058, 0.5721, 0.8007], ["Sr", 0.7523, 0.4967, 0.4157], ["Sr", 0.3622, 0.0792, 0.5264], ["Sr", 0.2944, 0.7338, 0.5087], ["O", 0.8133, 0.0537, 0.7422], ["Sr", 0.5424, 0.199, 0.6074], ["O", 0.121, 0.2626, 0.8135], ["Sr", 0.7791, 0.2364, 0.9413], ["Sr", 0.504, 0.7673, 0.4284]]}, "structure_after_r2scan": {"lattice_angstrom": [[10.99, 0.0, 0.0], [0.0, 10.99, 0.0], [0.0, 0.0, 36.742]], "sites_fractional": [["Si", 0.9789, 0.9832, 0.3729], ["Si", 0.2786, 0.2771, 0.3729], ["Si", 0.0274, 0.5315, 0.3814], ["Si", 0.2378, 0.7335, 0.3753], ["Si", 0.5169, 0.0309, 0.3744], ["Si", 0.7307, 0.2284, 0.3746], ["Si", 0.4719, 0.4862, 0.3783], ["Si", 0.769, 0.7746, 0.3737], ["Ge", 0.1203, 0.3795, 0.3403], ["Si", 0.3783, 0.1329, 0.3362], ["Ge", 0.1278, 0.8761, 0.3382], ["Si", 0.3765, 0.6263, 0.3382], ["Ge", 0.6216, 0.3799, 0.3398], ["Si", 0.8785, 0.1326, 0.3373], ["Ge", 0.6135, 0.8728, 0.339], ["Si", 0.8817, 0.6281, 0.3396], ["Si", 0.0022, 0.2531, 0.2996], ["Ge", 0.2534, 0.004, 0.2993], ["Si", 0.0012, 0.7509, 0.2996], ["Ge", 0.2498, 0.502, 0.2997], ["Si", 0.5032, 0.2536, 0.299], ["Ge", 0.7496, 0.0001, 0.3002], ["Si", 0.4975, 0.7469, 0.2992], ["Ge", 0.7532, 0.5026, 0.3006], ["Si", 0.1236, 0.1264, 0.2617], ["Si", 0.3764, 0.3736, 0.2617], ["Si", 0.1236, 0.6264, 0.2617], ["Si", 0.3764, 0.8736, 0.2617], ["Si", 0.6236, 0.1264, 0.2617], ["Si", 0.8764, 0.3736, 0.2617], ["Si", 0.6236, 0.6264, 0.2617], ["Si", 0.8764, 0.8736, 0.2617], ["Si", 0.9986, 0.0014, 0.2252], ["Si", 0.2514, 0.2486, 0.2252], ["Si", 0.9986, 0.5014, 0.2252], ["Si", 0.2514, 0.7486, 0.2252], ["Si", 0.4986, 0.0014, 0.2252], ["Si", 0.7514, 0.2486, 0.2252], ["Si", 0.4986, 0.5014, 0.2252], ["Si", 0.7514, 0.7486, 0.2252], ["Ge", 0.1236, 0.3736, 0.1878], ["Si", 0.3764, 0.1264, 0.1878], ["Ge", 0.1236, 0.8736, 0.1878], ["Si", 0.3764, 0.6264, 0.1878], ["Ge", 0.6236, 0.3736, 0.1878], ["Si", 0.8764, 0.1264, 0.1878], ["Ge", 0.6236, 0.8736, 0.1878], ["Si", 0.8764, 0.6264, 0.1878], ["Si", 0.9986, 0.2486, 0.1496], ["Ge", 0.2514, 0.0014, 0.1496], ["Si", 0.9986, 0.7486, 0.1496], ["Ge", 0.2514, 0.5014, 0.1496], ["Si", 0.4986, 0.2486, 0.1496], ["Ge", 0.7514, 0.0014, 0.1496], ["Si", 0.4986, 0.7486, 0.1496], ["Ge", 0.7514, 0.5014, 0.1496], ["Si", 0.1236, 0.1264, 0.1122], ["Si", 0.3764, 0.3736, 0.1122], ["Si", 0.1236, 0.6264, 0.1122], ["Si", 0.3764, 0.8736, 0.1122], ["Si", 0.6236, 0.1264, 0.1122], ["Si", 0.8764, 0.3736, 0.1122], ["Si", 0.6236, 0.6264, 0.1122], ["Si", 0.8764, 0.8736, 0.1122], ["Si", 0.9961, 0.0027, 0.0745], ["Si", 0.2533, 0.2454, 0.0753], ["Si", 0.9986, 0.4991, 0.0748], ["Si", 0.2505, 0.7504, 0.0748], ["Si", 0.4989, 0.9984, 0.0762], ["Si", 0.7502, 0.2487, 0.0731], ["Si", 0.4967, 0.5026, 0.0748], ["Si", 0.7556, 0.7461, 0.0755], ["Ge", 0.124, 0.3676, 0.0383], ["Si", 0.3737, 0.1154, 0.0378], ["Ge", 0.1138, 0.8674, 0.0376], ["Si", 0.3726, 0.6265, 0.0367], ["Ge", 0.609, 0.3674, 0.0359], ["Si", 0.8741, 0.1218, 0.0341], ["Ge", 0.6288, 0.8748, 0.0403], ["Si", 0.8795, 0.6254, 0.036], ["Si", 0.0232, 0.2294, 0.9991], ["Ge", 0.2284, 0.0014, 0.9977], ["Si", 0.0188, 0.7294, 0.997], ["Ge", 0.2269, 0.5133, 0.9988], ["Si", 0.5044, 0.219, 0.9989], ["Ge", 0.7258, 0.0086, 0.9958], ["Si", 0.5221, 0.738, 0.0038], ["Ge", 0.7291, 0.5113, 0.9998], ["N", 0.2948, 0.0683, 0.7621], ["N", 0.6215, 0.1347, 0.9839], ["Sr", 0.4843, 0.0201, 0.9402], ["O", 0.6553, 0.0413, 0.5709], ["Sr", 0.7585, 0.1876, 0.5317], ["Sr", 0.4738, 0.405, 0.9168], ["Zr", 0.6798, 0.1289, 0.8513], ["N", 0.7478, 0.9574, 0.9487], ["O", 0.9369, 0.7134, 0.7297], ["N", 0.0578, 0.7265, 0.4915], ["Sr", 0.3644, 0.6295, 0.8501], ["Sr", 0.967, 0.5425, 0.9352], ["N", 0.2753, 0.7029, 0.5778], ["Sr", 0.6604, 0.7036, 0.928], ["Sr", 0.9808, 0.0806, 0.8377], ["O", 0.6344, 0.2496, 0.7341], ["Sr", 0.7109, 0.3964, 0.691], ["Sr", 0.2161, 0.2573, 0.9344], ["N", 0.1547, 0.5603, 0.8105], ["Sr", 0.632, 0.0522, 0.7011], ["O", 0.652, 0.267, 0.8872], ["Sr", 0.2956, 0.9034, 0.6915], ["Sr", 0.6335, 0.1049, 0.4502], ["N", 0.7941, 0.2245, 0.8179], ["Sr", 0.0322, 0.7366, 0.8446], ["Sr", 0.6603, 0.8718, 0.5301], ["O", 0.9856, 0.4672, 0.5157], ["N", 0.635, 0.118, 0.3846], ["O", 0.201, 0.1464, 0.4906], ["Sr", 0.4881, 0.3756, 0.5402], ["Sr", 0.0023, 0.2507, 0.4172], ["O", 0.4872, 0.8049, 0.9656], ["Zr", 0.1407, 0.413, 0.8429], ["O", 0.6398, 0.5623, 0.7288], ["O", 0.9697, 0.1719, 0.5595], ["Zr", 0.1753, 0.9433, 0.7749], ["O", 0.2011, 0.9709, 0.5596], ["Sr", 0.7913, 0.4231, 0.8528], ["Sr", 0.3086, 0.6977, 0.9422], ["O", 0.3202, 0.0976, 0.8935], ["Zr", 0.1914, 0.8427, 0.6017], ["N", 0.9837, 0.4878, 0.4239], ["Sr", 0.6941, 0.5615, 0.6055], ["O", 0.0444, 0.0, 0.7285], ["Sr", 0.1323, 0.3243, 0.5368], ["O", 0.3015, 0.9686, 0.6292], ["O", 0.2771, 0.807, 0.7561], ["O", 0.3011, 0.3954, 0.8682], ["O", 0.1297, 0.1312, 0.985], ["O", 0.4902, 0.6123, 0.9006], ["O", 0.7024, 0.8143, 0.7551], ["O", 0.225, 0.7664, 0.8844], ["O", 0.6181, 0.6315, 0.9896], ["O", 0.2176, 0.2093, 0.4087], ["O", 0.0983, 0.4272, 0.6032], ["Sr", 0.2975, 0.5924, 0.7566], ["Sr", 0.0424, 0.0126, 0.5193], ["Sr", 0.0342, 0.6149, 0.5646], ["O", 0.8728, 0.8805, 0.3824], ["Sr", 0.336, 0.3209, 0.456], ["O", 0.5336, 0.5529, 0.4138], ["Sr", 0.6574, 0.725, 0.6859], ["O", 0.0418, 0.1815, 0.6568], ["Sr", 0.9848, 0.5278, 0.7613], ["O", 0.7574, 0.4772, 0.9521], ["O", 0.4688, 0.8578, 0.4967], ["O", 0.8508, 0.5261, 0.6545], ["O", 0.9858, 0.2993, 0.9615], ["O", 0.9787, 0.8906, 0.7929], ["Sr", 0.8214, 0.9435, 0.6108], ["O", 0.7349, 0.7349, 0.416], ["O", 0.8525, 0.9167, 0.6827], ["Sr", 0.4888, 0.8206, 0.6159], ["O", 0.798, 0.9943, 0.4911], ["N", 0.9143, 0.2794, 0.7242], ["O", 0.2921, 0.7895, 0.4127], ["O", 0.1982, 0.7423, 0.6543], ["Sr", 0.1525, 0.2444, 0.748], ["Zr", 0.6649, 0.6448, 0.7746], ["Sr", 0.48, 0.9061, 0.7811], ["O", 0.2852, 0.4667, 0.9548], ["Sr", 0.0436, 0.4065, 0.6708], ["O", 0.7941, 0.0103, 0.8718], ["N", 0.3745, 0.3784, 0.3915], ["O", 0.5147, 0.8869, 0.6804], ["Sr", 0.196, 0.1432, 0.6058], ["N", 0.12, 0.6268, 0.9807], ["O", 0.6942, 0.7773, 0.5917], ["Sr", 0.9056, 0.847, 0.4499], ["O", 0.9546, 0.7881, 0.9612], ["O", 0.516, 0.2282, 0.4937], ["Zr", 0.8898, 0.8789, 0.7451], ["Zr", 0.7827, 0.221, 0.7619], ["Zr", 0.0651, 0.5519, 0.4747], ["O", 0.425, 0.2444, 0.9618], ["Sr", 0.9822, 0.7261, 0.6652], ["O", 0.7721, 0.1578, 0.6584], ["Sr", 0.8915, 0.2962, 0.6073], ["Sr", 0.3339, 0.1548, 0.83], ["Zr", 0.208, 0.951, 0.8929], ["O", 0.2344, 0.4902, 0.4909], ["O", 0.2649, 0.9439, 0.9527], ["O", 0.4653, 0.9905, 0.4151], ["Zr", 0.8872, 0.898, 0.9168], ["O", 0.1957, 0.966, 0.8316], ["O", 0.0055, 0.8122, 0.6016], ["O", 0.0209, 0.0181, 0.4148], ["O", 0.1643, 0.4566, 0.722], ["Sr", 0.3024, 0.5652, 0.629], ["O", 0.5207, 0.6161, 0.641], ["O", 0.5369, 0.0561, 0.8257], ["Zr", 0.9235, 0.1133, 0.6923], ["O", 0.4995, 0.6719, 0.7957], ["N", 0.0372, 0.995, 0.8985], ["O", 0.9968, 0.4426, 0.8758], ["Sr", 0.2444, 0.0033, 0.4277], ["O", 0.7814, 0.2787, 0.4147], ["O", 0.3675, 0.2351, 0.573], ["N", 0.6733, 0.3451, 0.5787], ["O", 0.1324, 0.636, 0.3873], ["O", 0.8644, 0.7337, 0.8921], ["O", 0.7955, 0.5554, 0.8004], ["Sr", 0.7496, 0.5016, 0.4127], ["Sr", 0.3765, 0.0684, 0.5247], ["Sr", 0.2877, 0.7321, 0.511], ["O", 0.8002, 0.0535, 0.7426], ["Sr", 0.5619, 0.184, 0.6081], ["O", 0.1243, 0.2591, 0.8134], ["Sr", 0.7781, 0.2326, 0.9433], ["Sr", 0.5041, 0.773, 0.4291]]}, "definitions": "The barrier for holes is the channel's valence edge less the insulator's, and that for electrons is the insulator's conduction edge less the channel's. By our own rule, the glass's valence edge passes over one filled level for every 20 anions, which in oxides usually puts it 0.2 to 0.7 eV under the highest, and with nitrogen can put it further. Its conduction edge passes over up to as many empty levels that are spread over fewer than ten atoms.", "notes_on_the_results": {"why_null": "Most of this design's stacks have no gap, so charge can cross their interfaces and pin the line-up. The mean barriers are left null, as are those of each stack with no gap."}, "run_times": ["r²SCAN and HSE06 on the channel's crystal in our DFT code (8 atoms): 120 s on 16 vCPUs (Intel Xeon).", "melt, quench and vibrations of the glass with PET-MAD, 6 runs (96 atoms): 698 to 1,568 s each on 4 vCPUs (AMD EPYC, Intel Xeon).", "r²SCAN relaxation of the glass in our DFT code, with no result: 223 s on 16 vCPUs (AMD EPYC).", "r²SCAN relaxation of the glass in our DFT code, 5 runs (96 atoms): 232 to 1,030 s each on 16 vCPUs (AMD EPYC, Intel Xeon).", "levels of the glass in our DFT code, once with HSE06 and twice with dielectric-dependent PBE0, 5 runs (96 atoms): 337 to 606 s each on 16 vCPUs (AMD EPYC, Intel Xeon).", "melt and quench of the insulator on the channel with PET-MAD, 10 runs (218 atoms): 404 to 1,554 s each on 16 vCPUs (AMD EPYC, Intel Xeon).", "r²SCAN relaxation of the stack in our DFT code, 10 runs (218 atoms): 232 to 1,118 s each on 16 vCPUs (AMD EPYC, Intel Xeon)."]}